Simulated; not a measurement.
{"formula": "CeNi4Al", "space_group": "Cmmm", "property": "optical response and colour of a metal", "method": {"name": "r²SCAN", "program": "dft", "known_error": "In our tests on 21 metals, its reflectance near 633 nm missed the measured one by 4 percentage points in the median, but by 19 to 28 in copper, TiN and AuAl₂, and in an earlier test by 38 in VN."}, "notes": ["The spectrum is that of independent particles, without local fields or spin–orbit coupling. The free electrons' damping isn't calculated, but taken as 0.1 eV. The transitions between bands are smeared by 0.1 eV, and their lifetimes, which would smooth peaks and dips, are left out.", "A reflectance is a flat surface's at normal incidence, and the colour is that of its mirror reflection in daylight. They and ε are means over polarisations. The film is free-standing and has that mean ε, and the sunlight is AM1.5G. The sphere is far smaller than the wavelength, and a value for a range is a mean over photon energy.", "These are the figures of the magnetic order that is given, and can change much with that order. The plasma energy and colour can be far off if the moments are false. Correlation, which makes the electrons of a narrow f band heavier, is left out, so the real plasma energies are probably lower. r²SCAN misplaces the f levels of Ce, so the transitions from or to them are unreliable.", "The lowest plasmon is taken as the first energy at which ε₁ rises through zero with an ε₂ under 2, or under 5 if that zero is sharp. The strongest peak of energy loss can lie far higher. Over 8 eV ε₁ often grazes zero, so the plasmon can be many eV wide, and another zero could have counted. Its energy hasn't been tested against measurement.", "The remaining notes are on the crystal's structure and ground state.", "r²SCAN leaves the 4f electron of trivalent Ce at the Fermi level, which can make an insulator a metal. A partly filled 4f shell has several states in r²SCAN, and a calculation can end in one that is up to 0.1 eV per atom above the lowest."], "caution": "The crystal's structure or ground state is in some doubt; see the notes after the results.", "structure": {"cell": {"a": 5.024, "b": 8.282, "c": 4.048}, "sites": [["Ce", "2a", 0, 0, 0], ["Ni", "4f", 0.25, 0.25, 0.5], ["Ni", "4i", 0, 0.3281, 0], ["Al", "2c", 0.5, 0, 0.5]], "relaxed_in": "r²SCAN", "starting_structure": "a calculated one from the Materials Project"}, "values": {"unscreened_plasma_energy_of_free_electrons_eV": 3.45, "least_unscreened_plasma_energy_over_polarisations_eV": 3.01, "polarisation_of_plasmon_and_onset": "along c", "lowest_plasmon_eV": 13.43, "interband_onset_eV": null, "reflectance_percent": {"450 nm": 57, "550 nm": 60, "633 nm": 63, "650 nm": 64}, "permittivity_at_633_nm": {"ε1": -7.3, "ε2": 21}, "interband_ε2": {"0.5 eV": 83, "0.75 eV": 60, "1 eV": 55, "1.25 eV": 47, "1.5 eV": 34, "2 eV": 21, "3 eV": 12, "5 eV": 6.4}, "plasmonic_quality_−ε1/ε2_at_633_nm": 0.34, "colour_CIELAB": {"L*": 82, "a*": 0, "b*": 3, "C*": 3}, "sunlight_absorbed_by_an_opaque_piece_percent": 35, "daylight_through_a_10_nm_film_percent": 22, "width_of_hyperbolic_range_eV": 0.0, "absorption_of_a_small_sphere_in_water_um2_per_um3": {"400 to 700 nm": 16, "700 to 1350 nm": 3.6}, "mean_interband_ε2_from_800_to_2500_nm": 53}, "ground_state": {"method": "r²SCAN", "program": "dft", "energy_above_hull_meV_per_atom": 0, "magnetic_order": "ferromagnetic", "kind_of_order_is_decided_in_this_method": false}, "notes_on_the_results": {"notes": ["The free electrons' plasma energy is 3.45 eV (3.0 along a, 3.6 along b and 3.7 along c). The plasmon is given for light polarised along c, where the crystal conducts best. That polarisation's ε₁ first rises through zero at 6.50 eV, but with an ε₂ of 3.4 that is too damped to count as a plasmon. With such a loss a zero counts only if its width is under a fifth of its energy, and this one's width is 2.95 eV. The lowest zero that is sharp, or has little loss, is the plasmon at 13.43 eV.", "For light polarised along c, the ε₂ of the transitions between bands is already over 1 at 0.3 eV, the lowest energy that is looked at, so no onset is given. A clear window, in which it stays under 1 just above the plasmon, is looked for only where the plasmon lies under 5 eV.", "At 633 nm, depending on the polarisation, it reflects 65% along a, 61% along b and 62% along c, a contrast of 4 points.", "The absorption of a small sphere of it in water has no strong, clear peak between 0.5 and 5 eV, but rises to 73 μm² per μm³ by 5 eV. The sphere's plasmon needs ε₁ near −3.5 and a small ε₂.", "From 6.51 eV to 8 eV, the highest that is looked at, ε₁ is negative for one polarisation and positive for another, and that is the widest of several such stretches. But to count as hyperbolic it has to be larger in size than ε₂ in both, and no such range is 0.05 eV wide. Within that stretch it comes nearest at 7.12 eV, where ε is −0.23 + 4.7i along a, −2.1 + 3.7i along b and 1.0 + 3.8i along c.", "The remaining notes are on the crystal's structure and ground state.", "The magnetic order is undecided, since the lowest states are too close to rank with confidence. DFT often gives a metal weak moments that the real one lacks, so this one's may not be real."]}, "run_times": {"this_property": ["r²SCAN single point with independent-particle optics (6 atoms, 1,008 k-points, 59 empty bands, k·p interpolation between the k-points, spin-polarised): 21 min on 4 vCPUs (Intel Xeon)."]}}